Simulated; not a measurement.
{"series": "Core levels of the products of the adsorption of BCl3 on the close-packed faces of bare metals", "what_changes": "the metal", "about": "These values are gathered from the members' own records, and the series may have further members that aren't given here. A pair of members is compared in the methods that have both. The methods disagree on it if two put it in opposite orders, each by more than any stated margin, and it's otherwise too close to tell if one is within that margin. Signs are counted likewise. A percentage is null where the mean size is within the margin. Agreement between methods doesn't show that they're right.", "quantities": [{"quantity": "B 1s binding energy from the Fermi level, in eV", "methods_and_checks": ["Plane-wave PAW DFT in VASP 6.6.1, as the difference of total energies with and without a core hole, corrected on a surface for the hole's periodic images. Each functional takes the same structure, which r²SCAN+rVV10 in our DFT code relaxed, mostly from a learned potential's proposal. Each element's binding energies are tied to one measured line, so the functionals' agreement on their size shows little, and it's their changes between members that test them. The runs have a frozen core, and on our test molecules r²SCAN's 2p shifts of Al, Si, P and S were on average 6 to 7% larger than all-electron PySCF's, by up to 0.6 eV, and some metals' were off by as large a share or more. A small shift whose initial- and final-state parts nearly cancel can be off by a larger one. A member with unlike atoms of an element gives the sort that its note names. Unless the quantity names an element, that atom can be of another element from one member to the next, as the one that binds comes first. Outside metals each face has its own zero, its vacuum level, so a change of binding energy between faces includes that of their potentials, and spectra wouldn't show it as it stands. Members can differ in their site and coverage, and their own records have the known errors."], "members": [{"member": "bare Co(0001)", "note": "1s of B in BCl, bonded to Cl, and to 3 Co of the surface; its sort is unchecked against measurements", "r²SCAN": 189.07, "RPBE": 189.36, "PBEsol": 189.38}, {"member": "bare Mo(110)", "note": "1s of B in BCl, bonded to Cl, and to 4 Mo of the surface; its sort is unchecked against measurements", "r²SCAN": 188.39, "RPBE": 188.81, "PBEsol": 188.85}, {"member": "bare Ru(0001)", "note": "1s of B in BCl2, bonded to 2 Cl, and to 3 Ru of the surface; its sort is unchecked against measurements", "r²SCAN": 190.03, "RPBE": 190.36, "PBEsol": 190.36}, {"member": "bare Rh(111)", "note": "1s of B in BCl2, bonded to 2 Cl, and to 2 Rh of the surface; its sort is unchecked against measurements", "r²SCAN": 189.87, "RPBE": 190.23, "PBEsol": 190.21}, {"member": "bare Ta(110)", "note": "1s of B in BCl, bonded to Cl, and to 4 Ta of the surface; its sort is unchecked against measurements", "r²SCAN": 188.0, "RPBE": 188.46, "PBEsol": 188.52}, {"member": "bare W(110)", "note": "1s of B in BCl, bonded to Cl, and to 4 W of the surface; its sort is unchecked against measurements", "r²SCAN": 188.23, "RPBE": 188.67, "PBEsol": 188.72}, {"member": "bare Ir(111)", "note": "1s of B in BCl2, bonded to 2 Cl, and to Ir of the surface; its sort is unchecked against measurements", "r²SCAN": 190.48, "RPBE": 190.73, "PBEsol": 190.72}], "agreement": {"margin": 0.1, "all methods": {"on_each_member's_sign": {"agree": 7, "disagree": 0}, "on_each_pair's_order": {"agree": 21, "disagree": 0}}, "RPBE against r²SCAN": {"on_each_member's_sign": {"agree": 7, "disagree": 0}, "on_each_pair's_order": {"agree": 21, "disagree": 0}, "mean_difference": 0.364, "mean_absolute_difference_as_percent_of_the_mean_size": 0.2, "mean_absolute_difference_in_changes_between_members_as_percent_of_their_mean_size": 8.1}, "PBEsol against r²SCAN": {"on_each_member's_sign": {"agree": 7, "disagree": 0}, "on_each_pair's_order": {"agree": 21, "disagree": 0}, "mean_difference": 0.384, "mean_absolute_difference_as_percent_of_the_mean_size": 0.2, "mean_absolute_difference_in_changes_between_members_as_percent_of_their_mean_size": 10.6}}}, {"quantity": "shift from free BCl3's B bonded to 3 Cl, in eV", "methods_and_checks": ["Plane-wave PAW DFT in VASP 6.6.1, as the difference of total energies with and without a core hole, corrected on a surface for the hole's periodic images. Each functional takes the same structure, which r²SCAN+rVV10 in our DFT code relaxed, mostly from a learned potential's proposal. Each element's binding energies are tied to one measured line, so the functionals' agreement on their size shows little, and it's their changes between members that test them. The runs have a frozen core, and on our test molecules r²SCAN's 2p shifts of Al, Si, P and S were on average 6 to 7% larger than all-electron PySCF's, by up to 0.6 eV, and some metals' were off by as large a share or more. A small shift whose initial- and final-state parts nearly cancel can be off by a larger one. A member with unlike atoms of an element gives the sort that its note names. Unless the quantity names an element, that atom can be of another element from one member to the next, as the one that binds comes first. Outside metals each face has its own zero, its vacuum level, so a change of binding energy between faces includes that of their potentials, and spectra wouldn't show it as it stands. Members can differ in their site and coverage, and their own records have the known errors."], "members": [{"member": "bare Co(0001)", "note": "1s of B in BCl, bonded to Cl, and to 3 Co of the surface; counted from free BCl3's B bonded to 3 Cl; its sort is unchecked against measurements", "r²SCAN": -5.9, "RPBE": -5.84, "PBEsol": -5.5}, {"member": "bare Mo(110)", "note": "1s of B in BCl, bonded to Cl, and to 4 Mo of the surface; counted from free BCl3's B bonded to 3 Cl; its sort is unchecked against measurements", "r²SCAN": -6.96, "RPBE": -6.72, "PBEsol": -6.39}, {"member": "bare Ru(0001)", "note": "1s of B in BCl2, bonded to 2 Cl, and to 3 Ru of the surface; counted from free BCl3's B bonded to 3 Cl; its sort is unchecked against measurements", "r²SCAN": -4.9, "RPBE": -4.75, "PBEsol": -4.45}, {"member": "bare Rh(111)", "note": "1s of B in BCl2, bonded to 2 Cl, and to 2 Rh of the surface; counted from free BCl3's B bonded to 3 Cl; its sort is unchecked against measurements", "r²SCAN": -4.97, "RPBE": -4.78, "PBEsol": -4.48}, {"member": "bare Ta(110)", "note": "1s of B in BCl, bonded to Cl, and to 4 Ta of the surface; counted from free BCl3's B bonded to 3 Cl; its sort is unchecked against measurements", "r²SCAN": -7.09, "RPBE": -6.87, "PBEsol": -6.57}, {"member": "bare W(110)", "note": "1s of B in BCl, bonded to Cl, and to 4 W of the surface; counted from free BCl3's B bonded to 3 Cl; its sort is unchecked against measurements", "r²SCAN": -6.84, "RPBE": -6.63, "PBEsol": -6.35}, {"member": "bare Ir(111)", "note": "1s of B in BCl2, bonded to 2 Cl, and to Ir of the surface; counted from free BCl3's B bonded to 3 Cl; its sort is unchecked against measurements", "r²SCAN": -3.94, "RPBE": -3.9, "PBEsol": -3.61}], "agreement": {"margin": 0.1, "all methods": {"on_each_member's_sign": {"agree": 7, "disagree": 0}, "on_each_pair's_order": {"agree": 19, "disagree": 0, "too_close_to_tell": 2}}, "RPBE against r²SCAN": {"on_each_member's_sign": {"agree": 7, "disagree": 0}, "on_each_pair's_order": {"agree": 19, "disagree": 0, "too_close_to_tell": 2}, "mean_difference": 0.159, "mean_absolute_difference_as_percent_of_the_mean_size": 2.7, "mean_absolute_difference_in_changes_between_members_as_percent_of_their_mean_size": 6.3}, "PBEsol against r²SCAN": {"on_each_member's_sign": {"agree": 7, "disagree": 0}, "on_each_pair's_order": {"agree": 19, "disagree": 0, "too_close_to_tell": 2}, "mean_difference": 0.464, "mean_absolute_difference_as_percent_of_the_mean_size": 8.0, "mean_absolute_difference_in_changes_between_members_as_percent_of_their_mean_size": 6.5}}}, {"quantity": "Cl 2p3/2 binding energy from the Fermi level, in eV", "methods_and_checks": ["Plane-wave PAW DFT in VASP 6.6.1, as the difference of total energies with and without a core hole, corrected on a surface for the hole's periodic images. Each functional takes the same structure, which r²SCAN+rVV10 in our DFT code relaxed, mostly from a learned potential's proposal. Each element's binding energies are tied to one measured line, so the functionals' agreement on their size shows little, and it's their changes between members that test them. The runs have a frozen core, and on our test molecules r²SCAN's 2p shifts of Al, Si, P and S were on average 6 to 7% larger than all-electron PySCF's, by up to 0.6 eV, and some metals' were off by as large a share or more. A small shift whose initial- and final-state parts nearly cancel can be off by a larger one. A member with unlike atoms of an element gives the sort that its note names. Unless the quantity names an element, that atom can be of another element from one member to the next, as the one that binds comes first. Outside metals each face has its own zero, its vacuum level, so a change of binding energy between faces includes that of their potentials, and spectra wouldn't show it as it stands. Members can differ in their site and coverage, and their own records have the known errors."], "members": [{"member": "bare Co(0001)", "note": "2p3/2 of Cl, bonded to 3 Co of the surface; its sort is unchecked against measurements", "r²SCAN": 198.65, "RPBE": 198.67, "PBEsol": 198.7}, {"member": "bare Mo(110)", "note": "2p3/2 of Cl, bonded to 3 Mo of the surface; its sort is unchecked against measurements", "r²SCAN": 199.36, "RPBE": 199.4, "PBEsol": 199.45}, {"member": "bare Ru(0001)", "note": "2p3/2 of Cl, bonded to 3 Ru of the surface; its sort is unchecked against measurements", "r²SCAN": 198.8, "RPBE": 198.88, "PBEsol": 198.93}, {"member": "bare Rh(111)", "note": "2p3/2 of Cl, bonded to 3 Rh of the surface; its sort is unchecked against measurements", "r²SCAN": 198.63, "RPBE": 198.71, "PBEsol": 198.77}, {"member": "bare Ta(110)", "note": "2p3/2 of Cl, bonded to 3 Ta of the surface; its sort is unchecked against measurements", "r²SCAN": 199.62, "RPBE": 199.65, "PBEsol": 199.67}, {"member": "bare W(110)", "note": "2p3/2 of Cl, bonded to 3 W of the surface; its sort is unchecked against measurements", "r²SCAN": 199.55, "RPBE": 199.61, "PBEsol": 199.65}, {"member": "bare Ir(111)", "note": "2p3/2 of Cl, bonded to 3 Ir of the surface; its sort is unchecked against measurements", "r²SCAN": 198.74, "RPBE": 198.83, "PBEsol": 198.88}], "agreement": {"margin": 0.1, "all methods": {"on_each_member's_sign": {"agree": 7, "disagree": 0}, "on_each_pair's_order": {"agree": 17, "disagree": 0, "too_close_to_tell": 4}}, "RPBE against r²SCAN": {"on_each_member's_sign": {"agree": 7, "disagree": 0}, "on_each_pair's_order": {"agree": 17, "disagree": 0, "too_close_to_tell": 4}, "mean_difference": 0.0571, "mean_absolute_difference_as_percent_of_the_mean_size": 0.0, "mean_absolute_difference_in_changes_between_members_as_percent_of_their_mean_size": 6.5}, "PBEsol against r²SCAN": {"on_each_member's_sign": {"agree": 7, "disagree": 0}, "on_each_pair's_order": {"agree": 17, "disagree": 0, "too_close_to_tell": 4}, "mean_difference": 0.1, "mean_absolute_difference_as_percent_of_the_mean_size": 0.1, "mean_absolute_difference_in_changes_between_members_as_percent_of_their_mean_size": 9.1}}}, {"quantity": "shift from free BCl3's Cl bonded to B, in eV", "methods_and_checks": ["Plane-wave PAW DFT in VASP 6.6.1, as the difference of total energies with and without a core hole, corrected on a surface for the hole's periodic images. Each functional takes the same structure, which r²SCAN+rVV10 in our DFT code relaxed, mostly from a learned potential's proposal. Each element's binding energies are tied to one measured line, so the functionals' agreement on their size shows little, and it's their changes between members that test them. The runs have a frozen core, and on our test molecules r²SCAN's 2p shifts of Al, Si, P and S were on average 6 to 7% larger than all-electron PySCF's, by up to 0.6 eV, and some metals' were off by as large a share or more. A small shift whose initial- and final-state parts nearly cancel can be off by a larger one. A member with unlike atoms of an element gives the sort that its note names. Unless the quantity names an element, that atom can be of another element from one member to the next, as the one that binds comes first. Outside metals each face has its own zero, its vacuum level, so a change of binding energy between faces includes that of their potentials, and spectra wouldn't show it as it stands. Members can differ in their site and coverage, and their own records have the known errors."], "members": [{"member": "bare Co(0001)", "note": "2p3/2 of Cl, bonded to 3 Co of the surface; counted from free BCl3's Cl bonded to B; its sort is unchecked against measurements", "r²SCAN": -3.21, "RPBE": -3.33, "PBEsol": -3.07}, {"member": "bare Mo(110)", "note": "2p3/2 of Cl, bonded to 3 Mo of the surface; counted from free BCl3's Cl bonded to B; its sort is unchecked against measurements", "r²SCAN": -2.88, "RPBE": -2.93, "PBEsol": -2.68}, {"member": "bare Ru(0001)", "note": "2p3/2 of Cl, bonded to 3 Ru of the surface; counted from free BCl3's Cl bonded to B; its sort is unchecked against measurements", "r²SCAN": -3.03, "RPBE": -3.04, "PBEsol": -2.76}, {"member": "bare Rh(111)", "note": "2p3/2 of Cl, bonded to 3 Rh of the surface; counted from free BCl3's Cl bonded to B; its sort is unchecked against measurements", "r²SCAN": -3.11, "RPBE": -3.1, "PBEsol": -2.81}, {"member": "bare Ta(110)", "note": "2p3/2 of Cl, bonded to 3 Ta of the surface; counted from free BCl3's Cl bonded to B; its sort is unchecked against measurements", "r²SCAN": -2.37, "RPBE": -2.48, "PBEsol": -2.32}, {"member": "bare W(110)", "note": "2p3/2 of Cl, bonded to 3 W of the surface; counted from free BCl3's Cl bonded to B; its sort is unchecked against measurements", "r²SCAN": -2.41, "RPBE": -2.49, "PBEsol": -2.3}, {"member": "bare Ir(111)", "note": "2p3/2 of Cl, bonded to 3 Ir of the surface; counted from free BCl3's Cl bonded to B; its sort is unchecked against measurements", "r²SCAN": -2.57, "RPBE": -2.6, "PBEsol": -2.34}], "agreement": {"margin": 0.1, "all methods": {"on_each_member's_sign": {"agree": 7, "disagree": 0}, "on_each_pair's_order": {"agree": 15, "disagree": 0, "too_close_to_tell": 6}}, "RPBE against r²SCAN": {"on_each_member's_sign": {"agree": 7, "disagree": 0}, "on_each_pair's_order": {"agree": 18, "disagree": 0, "too_close_to_tell": 3}, "mean_difference": -0.0557, "mean_absolute_difference_as_percent_of_the_mean_size": 2.1, "mean_absolute_difference_in_changes_between_members_as_percent_of_their_mean_size": 14.6}, "PBEsol against r²SCAN": {"on_each_member's_sign": {"agree": 7, "disagree": 0}, "on_each_pair's_order": {"agree": 15, "disagree": 0, "too_close_to_tell": 6}, "mean_difference": 0.186, "mean_absolute_difference_as_percent_of_the_mean_size": 6.6, "mean_absolute_difference_in_changes_between_members_as_percent_of_their_mean_size": 26.5}}}, {"quantity": "shift from the substrate's own line, of a surface atom that the species has changed, in eV", "methods_and_checks": ["Plane-wave PAW DFT in VASP 6.6.1, as the difference of total energies with and without a core hole, corrected on a surface for the hole's periodic images. Each functional takes the same structure, which r²SCAN+rVV10 in our DFT code relaxed, mostly from a learned potential's proposal. Each element's binding energies are tied to one measured line, so the functionals' agreement on their size shows little, and it's their changes between members that test them. The runs have a frozen core, and on our test molecules r²SCAN's 2p shifts of Al, Si, P and S were on average 6 to 7% larger than all-electron PySCF's, by up to 0.6 eV, and some metals' were off by as large a share or more. A small shift whose initial- and final-state parts nearly cancel can be off by a larger one. A member with unlike atoms of an element gives the sort that its note names. Unless the quantity names an element, that atom can be of another element from one member to the next, as the one that binds comes first. Outside metals each face has its own zero, its vacuum level, so a change of binding energy between faces includes that of their potentials, and spectra wouldn't show it as it stands. Members can differ in their site and coverage, and their own records have the known errors."], "members": [{"member": "bare Co(0001)", "note": "2p3/2 of surface Co bonded to 9 Co, and to B of the species; its own record has a doubt; its sort is unchecked against measurements", "r²SCAN": -0.02, "RPBE": -0.1, "PBEsol": -0.13}, {"member": "bare Mo(110)", "note": "3d5/2 of surface Mo bonded to 10 Mo, and to B and Cl of the species; its sort is unchecked against measurements", "r²SCAN": -0.16, "RPBE": -0.17, "PBEsol": -0.18}, {"member": "bare Ru(0001)", "note": "3d5/2 of surface Ru bonded to 9 Ru, and to B of the species; its sort is unchecked against measurements", "r²SCAN": -0.41, "RPBE": -0.39, "PBEsol": -0.4}, {"member": "bare Rh(111)", "note": "3d5/2 of surface Rh bonded to 9 Rh, and to B of the species; its sort is unchecked against measurements", "r²SCAN": -0.37, "RPBE": -0.37, "PBEsol": -0.39}, {"member": "bare Ta(110)", "note": "4f7/2 of surface Ta bonded to 10 Ta, and to B and Cl of the species; the mean of 1 at 0.28 and 1 at 0.57 in r²SCAN; its sort is unchecked against measurements", "r²SCAN": 0.42, "RPBE": 0.39, "PBEsol": 0.39}, {"member": "bare W(110)", "note": "4f7/2 of surface W bonded to 10 W, and to B of the species; its sort is unchecked against measurements", "r²SCAN": -0.36, "RPBE": -0.35, "PBEsol": -0.34}, {"member": "bare Ir(111)", "note": "4f7/2 of surface Ir bonded to 9 Ir, and to B of the species; its sort is unchecked against measurements", "r²SCAN": -0.23, "RPBE": -0.24, "PBEsol": -0.26}], "agreement": {"margin": 0.1, "all methods": {"on_each_member's_sign": {"agree": 6, "disagree": 0, "too_close_to_tell": 1}, "on_each_pair's_order": {"agree": 15, "disagree": 0, "too_close_to_tell": 6}}, "RPBE against r²SCAN": {"on_each_member's_sign": {"agree": 6, "disagree": 0, "too_close_to_tell": 1}, "on_each_pair's_order": {"agree": 16, "disagree": 0, "too_close_to_tell": 5}, "mean_difference": -0.0143, "mean_absolute_difference_as_percent_of_the_mean_size": 8.1, "mean_absolute_difference_in_changes_between_members_as_percent_of_their_mean_size": 11.5}, "PBEsol against r²SCAN": {"on_each_member's_sign": {"agree": 6, "disagree": 0, "too_close_to_tell": 1}, "on_each_pair's_order": {"agree": 15, "disagree": 0, "too_close_to_tell": 6}, "mean_difference": -0.0257, "mean_absolute_difference_as_percent_of_the_mean_size": 12.2, "mean_absolute_difference_in_changes_between_members_as_percent_of_their_mean_size": 14.2}}}]}